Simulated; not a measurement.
{"step": "SiH3N(CH3)2* → SiH2N(CH3)2* + H*", "covered_by": "Si*, 14 in the cell, or 14.4 a nm²", "face": "CsCl-type RuSi(110)", "about": "Part of a network of reactions for the thermal atomic layer deposition of RuSi on itself. The slab was cut from the crystal at rev-vdW-DF2's lattice (a = 2.931 Å), and is 6.3 Å thick, with its lowest 50% of atoms held and Ru and Si outermost. In rev-vdW-DF2 it had the lowest surface energy of 8 endings of 5 low-index faces that aren't polar, each in its smallest cell, at chemical potentials midway between those of the film's equilibria with its two neighbouring solids. In rev-vdW-DF2's tests of this slab with Cl, CO and an adatom, a finer k-mesh than the energies' moved an energy of adsorption by up to 0.03 eV (1.5%), a wider cell (where the site was the same) by 0.02 eV (1.1%), and more held layers by 0.04 eV (2.2%), where the percentages are of those energies' mean size. The film is taken to be this form of the crystal, though it may grow in another, or be amorphous.", "method": "Plane-wave PAW DFT in our DFT code. rev-vdW-DF2 made the structures and vibrations, from starts that learned potentials proposed, and r²SCAN+rVV10, optB88-vdW and RPBE are single points on those structures. optB88-vdW is close kin to rev-vdW-DF2, so their agreement shows little. RPBE has no dispersion, so it binds large fragments too weakly, to the slab and to each other. A star marks what is adsorbed. Energies are electronic, with no zero-point energy unless they say so. PET-MAD ran with D3 dispersion. The slab is Ru32Si32, with its lowest 32 atoms held, in a cell of 0.97 nm² by 27.5 Å, with a dipole correction. Its k-mesh is 2×2 shifted for structures and 3×3 for energies, which are extrapolated from a Gaussian smearing of 0.2 eV. Each energy had a search for lower electronic states. rev-vdW-DF2's also tested for a magnet, and the other methods have spin only where it found one. In a bond or a structure the slab's atoms are marked (s) and the layer's (l), and z is from the slab's highest atom under the layer alone. Atoms count as bonded within 1.22 times the sum of their covalent radii plus 0.1 Å, and hollows of different stacking aren't told apart. Wavenumbers are with the slab held still, so by the reduced mass the stretch of a bond to one of its atoms is too low, by up to about half where that atom is much the lighter. The layer is held still too, so the stretch of a heavy atom's bond to one of its light atoms can be several times too low. The layer serves as the surface. Its atoms stay near their places in the lowest arrangement found in which all touch the slab, and none of the slab's moves by over about 1.8 Å. Each energy is taken against that layer alone. Whatever the equation names is added to the whole layer. Whether such a layer would form, or last at a process's temperature, isn't tested here. Each reactant and product is at its lowest found, in a cell of its own with the whole layer. But SiH3N(CH3)2* was sought by landing the free molecule, so a lower form may lie behind a barrier. A path may pass through such a form, and the values still count from the given one.", "the_layer_alone_in_rev-vdW-DF2": {"copies_by_their_bonds": {"Si to 1 Ru and 1 Si": 10, "Si to 2 Ru and 1 Si": 4}, "contacts_of_bonding_length_between_copies": {"Si–Si": 22}}, "search": "The learned potential PET-MAD began 18 scans and 40 guesses with the bonds half made, and refined the lowest. DFT tried 3 of its lowest paths, and a lower one may exist. Moves between sites are taken to be faster than the step.", "known_errors": ["Against 15 barriers of small molecules on Ru, Rh, Ir and NiAl, derived from measurements (three are those of functionals that match molecular beams, one of them RPBE), the mean absolute error was 0.41 eV (46% of the mean size) in rev-vdW-DF2, 0.50 (55%) in r²SCAN+rVV10, 0.35 (39%) in optB88-vdW and 0.16 (18%) in RPBE. On average rev-vdW-DF2 put the 7 from the gas 0.56 eV (77%) too low, the 5 splittings on the surface 0.29 eV (31%) too low and the 3 recombinations 0.28 eV (22%) too high. In rev-vdW-DF2, 29 differences between them of over 0.2 eV (0.87 on average) were 58% off, and 86% had the right sign. So rev-vdW-DF2 missed our pass mark (0.2 eV and 25%, with differences under 50% off and 85% right in sign). RPBE met it. Trends between faces are barely tested. No measured case had a halogen, a precursor or a large ligand, or was on Mo or a silicide.", "That check is of clean faces. Among spectators only two values were checked, water's binding among O on Ru and CO's barrier to burning among O on Rh (with 0.44 of a layer, against the measured 0.5), and the mean absolute error was 0.18 eV (20% of the mean size) in rev-vdW-DF2, 0.33 (37%) in r²SCAN+rVV10, 0.18 (21%) in optB88-vdW and 0.27 (30%) in RPBE. These are too few for a pass.", "A lower arrangement may exist. A fragment that is no step's reactant has seldom had such a start.", "Of 161 random states and tops on covered faces, a search twice as long from another seed found one lower by over 0.1 eV for 29 (18%), by 1.12 eV at most, and only a higher one for 25. It found one for 1 of the 2 that had none.", "In 14 random cases with no spin in the narrower cells, VASP's r²SCAN+rVV10 gave the saddles' heights over their two ends within 0.008 eV of this program's on average (1.0% of their mean size), and 0.04 eV at worst."], "outcome": "The top is a saddle that was converged on DFT's forces, with a negative curvature along its mode. DFT relaxations from its two sides gave the structures before and after it. Those could stop at 0.05 eV/Å, so either may be a shelf and no true minimum.", "top_above_the_reactants_eV": {"covered": {"rev-vdW-DF2": 0.84, "r²SCAN+rVV10": 0.89, "optB88-vdW": 0.87, "RPBE": 0.73, "range": "0.16 eV, 19% of their mean size (0.05 eV without RPBE)"}, "clean": {"rev-vdW-DF2": 0.13, "r²SCAN+rVV10": 0.17, "optB88-vdW": 0.11, "RPBE": 0.16}}, "top_above_the_free_molecule_eV": {"covered": {"rev-vdW-DF2": 0.16, "r²SCAN+rVV10": 0.17, "optB88-vdW": 0.13, "RPBE": 1.02, "range": "0.89 eV, 241% of their mean size (0.04 eV without RPBE)", "signs": "agree"}, "clean": {"rev-vdW-DF2": -1.97, "r²SCAN+rVV10": -2.15, "optB88-vdW": -1.83, "RPBE": -0.73}}, "rise_of_the_top_from_the_clean_face_eV": {"rev-vdW-DF2": 2.13, "r²SCAN+rVV10": 2.33, "optB88-vdW": 1.96, "RPBE": 1.74, "range": "0.59 eV, 29% of their mean size (0.37 eV without RPBE)", "signs": "agree"}, "rates": {"about": "By transition-state theory, at kT/h over the highest in free energy of the top and the two sides, with no tunnelling, diffusion or count of equivalent paths. Where two fragments meet, a constant is per site, and is to be multiplied by both coverages. The adsorbate's atoms vibrate harmonically on a rigid slab, with imaginary modes and those under 50 cm⁻¹ raised to that, which understates the entropy of what is loosely bound. They leave out the layer's own vibrations and the entropy of its arrangements. The products apart have no energy here, so no rise to them is counted.", "°C": [200, 300, 400], "forward": {"rev-vdW-DF2_zero_point_change_to_the_top_eV": -0.1, "rev-vdW-DF2_prefactor_over_the_top_at_300_°C_per_s": "6.1e+12", "log10_rate_constant_per_s": {"rev-vdW-DF2": [4.9, 6.3, 7.3], "r²SCAN+rVV10": [4.3, 5.8, 6.9], "optB88-vdW": [4.6, 6.0, 7.1], "RPBE": [6.1, 7.3, 8.1], "range": [1.8, 1.5, 1.2], "range_without_RPBE": [0.6, 0.5, 0.4]}}, "from_the_gas": {"about": "Of an ideal gas that is trapped at every collision, and then either leaves or takes this step, on 15 sites a nm².", "collisions_per_site_and_s_at_10_Pa": [9300.0, 8500.0, 7800.0], "log10_chance_per_collision": {"rev-vdW-DF2": [-6.1, -5.8, -5.5], "r²SCAN+rVV10": [-6.3, -5.9, -5.6], "optB88-vdW": [-5.8, -5.5, -5.3], "RPBE": [-15.3, -13.3, -11.9], "range": [9.5, 7.8, 6.6], "range_without_RPBE": [0.5, 0.4, 0.3]}}}, "in_rev-vdW-DF2": {"apart": {"SiH3N(CH3)2*": "no bond to the slab", "H*": "H to 1 Si"}, "along_the_path": {"before": {"eV_against_the_top_on_the_structures_mesh": -0.83, "parting_Si10–H13_Å": 1.48, "bonded": "N to 1 Si"}, "top": {"eV_against_the_top_on_the_structures_mesh": 0.0, "parting_Si10–H13_Å": 1.7, "bonded": "Si to 1 Si; H to 1 Si"}, "after": {"eV_against_the_top_on_the_structures_mesh": -0.83, "parting_Si10–H13_Å": 3.65, "bonded": "Si to 1 Si; H to 1 Si"}}, "at_the_top": {"bonds_to_the_slab_Å": {"Si10–Si(l)": [2.73], "H13–Si(l)": [1.73]}, "own_bonds_Å": {"C1–N5": 1.45, "N5–C6": 1.45, "N5–Si10": 1.73, "Si10–H11": 1.5, "Si10–H12": 1.5, "Si10–H13": 1.7}, "bader_charge_e": -0.18, "bader_charges_e": {"C1": 0.34, "N5": -1.43, "C6": 0.35, "Si10": 2.41}, "work_function_eV": {"the_layer_alone": 4.31, "with_it": 4.0}, "wavenumbers_cm-1": "163i 37 44 83 98 146 189 207 261 299 304 367 517 635 675 771 807 894 979 1052 1076 1122 1166 1247 1281 1395 1417 1420 1428 1444 1466 2073 2091 2871 2877 2914 2921 2991 3012", "structure_Å": "C1 0.00 0.00 5.71; H2 0.03 0.27 6.78; H3 1.02 -0.30 5.41; H4 -0.27 0.91 5.14; N5 -0.95 -1.08 5.47; C6 -2.33 -0.72 5.75; H7 -2.64 0.15 5.14; H8 -2.99 -1.56 5.51; H9 -2.46 -0.45 6.81; Si10 -0.45 -2.59 4.79; H11 0.75 -3.19 5.47; H12 -1.66 -3.45 5.06; H13 0.49 -1.84 3.59; Si(l) -0.73 -3.67 2.30; Si(l) 1.25 -1.00 2.28"}}, "notes": ["SiH3N(CH3)2* is bound differently on the clean face (N to 1 Si; Si to 2 Ru and 1 Si; H to 1 Ru (×2)), so the two faces' values are of unlike states.", "SiH3N(CH3)2* is taken as it lands from the gas, with no full bond from its Si to the slab. A form with one may be much lower, and may be the one in which it lands on another face.", "The two faces' tops are bound in unlike ways, so their difference includes a change of path.", "In RPBE the reactant lies above the free molecule at this structure, so barriers and rates from that state mean little there."], "doubts": ["Some of these results are doubtful; see the notes after them."], "notes_on_the_results": {"doubts": ["On PET-MAD 52 of 112 starts of SiH3N(CH3)2* on the clean face broke up, so it may split as it lands. Its state is only the lowest that stayed whole.", "H* moves distant atoms of the slab or the layer by up to 1.03 Å, so its energy may include a change of the face itself.", "The top moves distant atoms of the slab or the layer by up to 0.41 Å, so its energy may include a change of the face itself."]}, "run_times": ["a search for a fragment's layers with the learned potential PET-MAD (84 atoms): 1,604 s on 16 vCPUs (AMD EPYC).", "anneals by molecular dynamics, and relaxations with a learned potential, and not DFT (78 atoms): 102 s on one shared H100.", "relaxations with a learned potential, and not DFT (78 atoms): 2 s on one shared H100.", "rev-vdW-DF2 relaxation of a slab in our DFT code, 5 runs (78 atoms): 53 to 95 s each on 16 vCPUs (AMD EPYC, Intel Xeon).", "rev-vdW-DF2 single point on a slab in our DFT code, with a search for lower electronic states, 4 runs (78 to 91 atoms): 35 to 320 s each on 16 vCPUs (AMD EPYC, Intel Xeon).", "a search for a fragment's poses with the learned potential PET-MAD (91 atoms): 784 s on 16 vCPUs (AMD EPYC).", "a search for a step's saddles with the learned potential PET-MAD (91 atoms): 1,396 s on 16 vCPUs (Intel Xeon).", "rev-vdW-DF2 search for a saddle and its ends in our DFT code, with the learned potential PET-MAD choosing the steps (91 atoms): 1,112 s on 16 vCPUs (AMD EPYC).", "r²SCAN+rVV10 single point on a slab in our DFT code, with a search for lower electronic states, 2 runs (78 to 91 atoms): 94 to 134 s each on 16 vCPUs (AMD EPYC, Intel Xeon).", "optB88-vdW single point on a slab in our DFT code, with a search for lower electronic states, 2 runs (78 to 91 atoms): 30 to 70 s each on 16 vCPUs (AMD EPYC).", "RPBE single point on a slab in our DFT code, with a search for lower electronic states, 2 runs (78 to 91 atoms): 29 to 123 s each on 16 vCPUs (AMD EPYC, Intel Xeon).", "rev-vdW-DF2 force constants of an adsorbate by finite differences in our DFT code, 3 runs (91 atoms): 384 to 500 s each on 16 vCPUs (AMD EPYC, Intel Xeon)."]}